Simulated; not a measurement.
{"formula": "BeAlSiO4(OH)", "space_group": "P2_1/c", "property": "relaxed structure and ground state", "method": {"name": "PBE+D3", "program": "dft", "in_general": "The crystal is relaxed with density functional theory in a plane-wave PAW code, using PBE+D3, with spin. That is PBE, a GGA functional, with the D3(BJ) correction for dispersion forces. DFT starts from a learned potential's guess (PET-MAD or PET-OMat) where that lies near the starting structure, and from the starting structure too where the guess goes far. A few collinear magnetic orders are tried wherever a moment survives, and the relaxation keeps the starting symmetry unless such an order lowers it. All this is at 0 K, for perfectly ordered crystals, without zero-point energy, spin–orbit coupling or a Hubbard U."}, "values": {"volume_Å3_per_atom": 8.75, "density_g_per_cm3": 3.06, "formation_energy_eV_per_atom": -2.595, "band_gap_eV": 5.55, "least_direct_gap_eV": 5.69, "magnetic_order": "none"}, "structure": {"cell": {"a": 4.647, "b": 14.356, "c": 4.797, "beta": 100.25}, "sites": [["Be", "4e", 0.044, 0.1991, 0.3268], ["Al", "4e", 0.4578, 0.5556, 0.2483], ["H", "4e", 0.5147, 0.2052, 0.4804], ["Si", "4e", 0.0362, 0.6003, 0.6772], ["O", "4e", 0.0283, 0.7005, 0.8449], ["O", "4e", 0.1509, 0.6231, 0.378], ["O", "4e", 0.2625, 0.5317, 0.882], ["O", "4e", 0.2909, 0.0537, 0.8984], ["O", "4e", 0.3804, 0.1692, 0.3423]], "relaxed_in": "PBE+D3", "starting_structure": "a measured one from the Crystallography Open Database", "before_relaxation": {"space_group": "P2_1/c", "cell": {"a": 4.634, "b": 14.322, "c": 4.78, "beta": 100.31}, "sites": [["Be", "4e", 0.0429, 0.1994, 0.3259], ["Al", "4e", 0.4571, 0.5553, 0.2488], ["H", "4e", 0.489, 0.198, 0.437], ["Si", "4e", 0.0364, 0.6003, 0.6775], ["O", "4e", 0.0248, 0.6998, 0.8431], ["O", "4e", 0.1521, 0.623, 0.38], ["O", "4e", 0.263, 0.5324, 0.8818], ["O", "4e", 0.2887, 0.0531, 0.8994], ["O", "4e", 0.3794, 0.168, 0.3404]]}}, "measured": ["Measured at an unlisted temperature: a = 4.634 Å, b = 14.322 Å, c = 4.780 Å and β = 100.31° (Hazen et al., American Mineralogist 71, 977, 1986; COD 9001014). The relaxed volume is 0.9% larger. In the measured cell, the relaxed fractional coordinates put every atom but H within 0.02 Å of its measured place, and every H within 0.25 Å. A measured place of H is often rough, above all where it was found with X-rays, which hardly see H and put it too near the atom that it is bonded to."], "notes_on_the_results": {"notes": ["Relaxed BeAlSiO₄(OH): space group P2_1/c, 36 atoms in the primitive cell, 8.75 Å³ per atom, 3.06 g/cm³", "Neighbours: Be has 4 O (1 at 1.61, 1 at 1.63 and 2 at 1.67 Å) [BeO₄ tetrahedron, angles 104 to 114°]. Al has 6 O at 1.86 to 1.98 Å [AlO₆ octahedron, angles 80 to 99°]. H has 1 O at 0.97 Å, and faces 1 O at 2.14 Å (O–H···O 136°). Si has 4 O (1 at 1.63, 1 at 1.64 and 2 at 1.65 Å) [SiO₄ tetrahedron]. O1 has 1 Si at 1.65 Å and 2 Be at 1.67 Å. O2 has 1 Be at 1.63 Å, 1 Si at 1.65 Å and 1 Al at 1.92 Å. O3 and O4 have 1 Si at 1.63 to 1.64 Å and 2 Al at 1.86 to 1.98 Å. O5 has 1 H at 0.97 Å, 1 Be at 1.61 Å and 1 Al at 1.88 Å. The shortest Be–Si distance is 2.77 Å, Be–Be 2.81 Å, Al–Al 2.86 Å, Be–Al 3.08 Å, Al–Si 3.14 Å and Si–Si 3.33 Å.", "DFT ends in this structure both from the starting structure and from a learned potential's guess.", "Formation energy: −2.595 eV per atom, from hcp Be (space group P6_3/mmc), fcc Al (space group Fm-3m), H₂ molecules, Si (space group Fd-3m) and O₂ molecules.", "Magnetism: no moments survive from a start with parallel spins.", "Band gap (PBE+D3): 5.55 eV, indirect, from the zone-boundary point k = (0, 0, 0.5) to Γ. The least direct gap is 5.69 eV, at Γ. Here k is in the reciprocal axes of the conventional cell."]}, "run_times": {"this_calculation": ["The learned potential PET-MAD, first guess at the structure, which DFT may not use (36 atoms): 20 s on 4 vCPUs (AMD EPYC).", "PBE+D3 single point, 2 runs (36 atoms, 30 k-points, spin-polarised): 28 to 29 s each on 4 vCPUs (Intel Xeon).", "PBE+D3 single point (36 atoms, 120 k-points): 20 s on 16 vCPUs (Intel Xeon).", "PBE+D3 relaxation, 2 runs (36 atoms): 7 s (30 k-points, 6 steps) and 7 s (24 k-points, 7 steps) on 16 vCPUs.", "PBE+D3 single point with band energies (36 atoms, 30 k-points, bands at 82 k-points): 11 s on 16 vCPUs (AMD EPYC).", "PBE+D3 single point with band energies (36 atoms, 30 k-points, bands at 20 k-points): 14 s on 4 vCPUs (Intel Xeon).", "s-dftd3, D3 dispersion energies at several volumes (36 atoms): 1 s on 4 vCPUs (AMD EPYC).", "Together these used 18 vCPU-minutes."]}}